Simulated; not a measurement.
{"formula": "Sn2O(CO3)", "space_group": "P2_12_12_1", "property": "Mössbauer parameters", "of": {"nucleus": "119Sn"}, "method": {"name": "r²SCAN", "program": "dft", "known_error": "In our tests its isomer shifts missed 27 measured ones by 0.12 mm/s on average, and its splittings were typically a quarter off, and too large for tin(II)."}, "notes": ["The parameters are for atoms at rest. Velocities are for the γ ray of 23.87 keV. The splitting has the sign of eQVzz, for the excited level's tabulated quadrupole moment Q of −132 mb (Stone, IAEA, INDC(NDS)-0833, 2021). A site's number counts its element's sites in the structure's order.", "The isomer shift is against CaSnO₃ or SnO₂, from the density at the nucleus by a straight line that is fitted to the measured shifts of 27 sites. How well it ranks similar crystals hasn't been tested.", "Spin–orbit coupling is left out, which can move the gradients at and beside Sn. In our tests it moved some heavy elements' by next to nothing, and Bi's in Bi₂Se₃ by over half.", "The remaining notes are on the crystal's structure and ground state.", "The gap in r²SCAN is typically 20 to 30% too narrow, by our tests."], "structure": {"cell": {"a": 5.262, "b": 9.082, "c": 9.61}, "sites": [["Sn", "4a", 0.1719, 0.0988, 0.5003], ["Sn", "4a", 0.1907, 0.6794, 0.7091], ["C", "4a", 0.2611, 0.3567, 0.7382], ["O", "4a", 0.0193, 0.5885, 0.2129], ["O", "4a", 0.0666, 0.4412, 0.752], ["O", "4a", 0.1811, 0.697, 0.9279], ["O", "4a", 0.2327, 0.2162, 0.7499]], "relaxed_in": "r²SCAN", "starting_structure": "a guess, made by putting other elements into another crystal's structure, and relaxing or resizing it with learned potentials"}, "values": {"sites": {"Sn1": {"isomer_shift_mm_per_s": 3.31, "quadrupole_splitting_mm_per_s": 2.37, "Vzz_1e21_V_per_m2": -26.4, "asymmetry": 0.72, "Vzz_axis": "at 42° to its shortest bond (to O)"}, "Sn2": {"isomer_shift_mm_per_s": 3.41, "quadrupole_splitting_mm_per_s": 2.59, "Vzz_1e21_V_per_m2": -31.2, "asymmetry": 0.11, "Vzz_axis": "at 21° to its shortest bond (to O)"}}, "mean_isomer_shift_mm_per_s": 3.36}, "ground_state": {"method": "r²SCAN", "program": "dft", "energy_above_hull_meV_per_atom": 220, "magnetic_order": "none"}, "notes_on_the_results": {"notes": ["By Löwdin's projections, Sn1's valence shell holds 1.73 s and 1.35 p electrons, of which the p orbital along the axis of Vzz holds 0.64 electrons, and the two across it 0.35 each on average; Sn2's valence shell holds 1.76 s and 1.31 p electrons, of which the p orbital along the axis of Vzz holds 0.63 electrons, and the two across it 0.34 each on average. These counts move charge from anions to cations, so they compare only between sites with like neighbours, and to about 0.03 electron. In our tests such counts followed large changes of a gradient, but not always those of about 10%. In a few test crystals an s electron was worth about +3.6 mm/s of shift, and a p electron −0.4."]}, "run_times": {"this_property": ["r²SCAN single point with electric field gradients (28 atoms, 90 k-points): 15 s on 16 vCPUs (AMD EPYC).", "r²SCAN single point (28 atoms, 90 k-points): 22 s on 16 vCPUs (AMD EPYC).", "Together these used 9.9 vCPU-minutes."]}}